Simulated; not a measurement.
{"formula": "C17H16N2O4S", "space_group": "P-1", "property": "band gap", "method": {"name": "HSE06, without phonons or spin–orbit coupling, but for the values that name the coupling", "program": "dft", "known_error": ""}, "notes": ["Coordinates of k are in the reciprocal axes of the conventional cell."], "values": {"band_gap_eV": 2.79, "gap_type": "indirect", "valence_top_at": "zone-boundary point k = (0, 0.5, 0.5)", "conduction_bottom_at": "zone-boundary point k = (0.5, 0, 0.5)", "least_direct_gap_eV": 2.82, "least_direct_gap_at": "zone-boundary point k = (0, 0.5, 0.5)", "band_gap_with_spin_orbit_eV": 2.79}, "structure": {"cell": {"a": 7.609, "b": 9.223, "c": 11.613, "alpha": 70.34, "beta": 78.39, "gamma": 78.15}, "sites": [["C", "2i", 0.0136, 0.4155, 0.2264], ["C", "2i", 0.098, 0.2989, 0.1592], ["C", "2i", 0.1075, 0.5966, 0.5632], ["C", "2i", 0.1175, 0.5505, 0.1937], ["C", "2i", 0.2054, 0.0438, 0.9231], ["C", "2i", 0.2116, 0.0449, 0.8026], ["C", "2i", 0.2084, 0.0227, 0.5518], ["C", "2i", 0.2483, 0.4737, 0.6159], ["C", "2i", 0.2894, 0.4566, 0.7365], ["C", "2i", 0.2825, 0.916, 0.1389], ["C", "2i", 0.2927, 0.9173, 1.0084], ["C", "2i", 0.3048, 0.9181, 0.7637], ["C", "2i", 0.3085, 0.9156, 0.6382], ["C", "2i", 0.3517, 0.384, 0.5453], ["C", "2i", 0.3888, 0.7924, 0.9686], ["C", "2i", 0.394, 0.792, 0.8486], ["C", "2i", 0.4076, 0.8198, 0.4837], ["H", "2i", 0.0108, 0.21, 0.1822], ["H", "2i", 0.0538, 0.6312, 0.2456], ["H", "2i", 0.1132, 0.358, 0.0598], ["H", "2i", 0.1252, 0.6116, 0.0949], ["H", "2i", 0.1105, 0.1232, 0.5596], ["H", "2i", 0.1304, 0.1421, 0.952], ["H", "2i", 0.1419, 0.1444, 0.7384], ["H", "2i", 0.1629, 0.9929, 0.1642], ["H", "2i", 0.2315, 0.2451, 0.1851], ["H", "2i", 0.2553, 0.5072, 0.2157], ["H", "2i", 0.276, 0.799, 0.2032], ["H", "2i", 0.3204, 0.3987, 0.4546], ["H", "2i", 0.4021, 0.956, 0.1504], ["H", "2i", 0.4594, 0.6944, 0.0333], ["H", "2i", 0.4645, 0.6927, 0.8196], ["H", "2i", 0.4788, 0.7347, 0.332], ["O", "2i", 0.0029, 0.3332, 0.3568], ["O", "2i", 0.0879, 0.647, 0.4546], ["O", "2i", 0.1663, 0.5295, 0.8075], ["O", "2i", 0.4295, 0.3841, 0.7765], ["N", "2i", 0.4204, 0.7994, 0.5981], ["N", "2i", 0.4905, 0.2748, 0.5836], ["S", "2i", 0.2565, 0.9792, 0.4162]], "relaxed_in": "r²SCAN+rVV10", "starting_structure": "a measured one from the Crystallography Open Database"}, "ground_state": {"method": "r²SCAN+rVV10", "program": "dft", "energy_above_hull_meV_per_atom": 198, "band_gap_eV": 2.14, "magnetic_order": "none"}, "notes_on_the_results": {"notes": ["Spin–orbit coupling doesn't change the gap in r²SCAN on this structure, and so is taken not to change HSE06's.", "The remaining notes are on the crystal's structure and ground state.", "Its volume ends 7% smaller than in the measured structure from which it began. The calculation leaves out thermal and zero-point expansion."]}, "run_times": {"this_property": ["HSE06 single point with band energies (80 atoms, 12 k-points, bands at 6 k-points): 64 s on 32 vCPUs (Intel Xeon).", "r²SCAN single point, 2 runs (80 atoms): 14 s (18 k-points) and 51 s (60 k-points) on 16 vCPUs (Intel Xeon).", "r²SCAN single point with band energies, 2 runs (80 atoms, 18 k-points): 53 s (bands at 38 k-points) and 1.9 min (bands at 95 k-points) on 16 vCPUs (Intel Xeon).", "r²SCAN+SOC single point with band energies (80 atoms, 18 k-points, with a search for the band edges over many further k-points): 54 s on 16 vCPUs (Intel Xeon).", "Together these used 1.8 vCPU-hours.", "Of these, the runs added for a study of the band edges with spin–orbit coupling (methods run: r²SCAN, r²SCAN+SOC) used 76 vCPU-minutes.", "A calculation may also rest on runs that weren't added for it."]}}